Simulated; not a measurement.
{"formula": "Ac2ZrP2N6", "space_group": "R-3m", "property": "spin–orbit splittings at the band edges", "method": {"name": "r²SCAN with spin–orbit coupling", "program": "dft", "known_error": "In our tests on 11 semiconductors with no atom heavier than tellurium, r²SCAN's split-off energies were typically 5% under the measured ones (in Carrier and Wei, arXiv:cond-mat/0403409), while its gaps are usually too narrow, and its spin splittings have had only one test against measurement (Sakano et al., arXiv:1205.3005)."}, "notes": ["The bands, and so the gap, were made self-consistent with spin–orbit coupling, with no atom moved.", "The crystal has an inversion, which with time reversal keeps every level twofold, so no band's spins are split.", "Coordinates of k are in the reciprocal axes of the conventional cell.", "The remaining notes are on the crystal's structure and ground state.", "The gap in r²SCAN is typically 20 to 30% too narrow, by our tests."], "values": {"r²SCAN_gap_without_the_coupling_eV": 2.04, "r²SCAN_gap_with_the_coupling_eV": 1.95, "valence_top_at": "zone-boundary point k = (0, 0, 1.5)", "conduction_bottom_at": "Γ", "valence_spin_splitting_meV": 0, "valence_spin_splitting_coefficient_α_eV_Å": 0, "conduction_spin_splitting_meV": 0, "conduction_spin_splitting_coefficient_α_eV_Å": 0}, "structure": {"cell": {"a": 5.706, "c": 16.549}, "sites": [["Ac", "6c", 0, 0, 0.2331], ["Zr", "3a", 0, 0, 0], ["P", "6c", 0, 0, 0.4366], ["N", "18h", 0.1587, 0.8413, 0.5877]], "relaxed_in": "r²SCAN", "starting_structure": "a calculated one from the Alexandria database"}, "ground_state": {"method": "r²SCAN", "program": "dft", "energy_above_hull_meV_per_atom": 0, "magnetic_order": "none"}, "notes_on_the_results": {"notes": ["Without the coupling, the conduction edge at Γ has three levels within 228 meV. With it, the second pair of levels there lies 151 meV higher than the first, and the third 351 meV higher. The closest fit to one threefold level has a split-off energy of 194 meV. That doesn't count as a value, since they may be unrelated f levels of Ac.", "Without the coupling, the valence edge isn't a threefold level that lies clear of the other bands, so it gets no split-off energy."]}, "run_times": {"this_property": ["r²SCAN+SOC single point with band energies (11 atoms, 4×4×4 k-mesh, with a search for the band edges over many further k-points): 46 s on 16 vCPUs (Intel Xeon)."]}}